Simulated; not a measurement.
{"formula": "CrAsTe", "space_group": "P2_13", "property": "relaxed structure and formation energy", "method": {"name": "r²SCAN", "program": "dft", "known_error": "On compounds other than oxides and halides in our tests, it missed measured formation enthalpies by 0.06 eV per atom and volumes by 1.6% on average. Its competing phases and elements may have used any of our builds. Put on one zero, their energies agreed within 0.13 meV per atom in nine of ten, but about one magnetic run in fifty ended in another state."}, "notes": ["A learned potential took the relaxation's first steps, and DFT finished it. No distortion of lower symmetry was looked for, except any that an order of spins or orbitals brings, so the crystal may be unstable against one.", "The values with spin–orbit coupling rest on a further run, with no atom moved and the spins started along c. All the others leave it out.", "The hull is built from a list of measured and predicted phases of these elements, in the same method. Most of those were relaxed by a learned potential and then loosely by DFT, which in a few left the potential's cell as it was.", "In our tests the cohesive energies of 22 transition metals missed by 0.4 eV per atom on average, and a compound carries its elements' errors in proportion.", "Our list of phases has no other structure of this formula, so none was compared.", "r²SCAN can choose the wrong magnetic order, or give one to a crystal that really has none."], "caution": "Some of these results are doubtful; see the notes after them.", "structure": {"cell": {"a": 6.39}, "sites": [["Cr", "4a", 0.2655, 0.2655, 0.2655], ["As", "4a", 0.8689, 0.8689, 0.8689], ["Te", "4a", 0.6325, 0.6325, 0.6325]], "relaxed_in": "r²SCAN", "before_relaxation": {"source": "a calculated one from the Alexandria database", "space_group": "P2_13", "cell": {"a": 6.382}, "sites": [["Cr", "4a", 0.2658, 0.2658, 0.2658], ["As", "4a", 0.8706, 0.8706, 0.8706], ["Te", "4a", 0.6302, 0.6302, 0.6302]]}}, "values": {"formation_energy_eV_per_atom": -0.342, "energy_above_hull_meV_per_atom": 5, "cohesive_energy_eV_per_atom": 3.22, "band_gap_eV": 0.79, "gap_is_direct": false, "least_direct_gap_eV": 1.14, "density_g_per_cm3": 6.48, "volume_Å3_per_atom": 21.74, "magnetic_order": "ferromagnetic", "kind_of_order_is_decided_in_this_method": true, "net_moment_μB_per_formula_unit": 3.0, "formation_energy_with_spin_orbit_eV_per_atom": -0.337, "band_gap_with_spin_orbit_eV": 0.75, "dimensions_of_bonding": 3, "is_polar": false, "nearest_neighbours_Å": {"Cr–As": 2.58, "As–Te": 2.62}, "neighbours": {"Cr": "3 As at 2.58 Å and 3 Te at 2.76 Å [CrAs₃Te₃ octahedron, angles 85 to 99°]", "As": "3 Cr at 2.58 Å and 1 Te at 2.62 Å", "Te": "1 As at 2.62 Å and 3 Cr at 2.76 Å"}, "lowest_mixture_of_other_formulas": [{"formula": "Cr2Te3", "space_group": "P-31c", "share_of_atoms": 0.556, "formation_energy_eV_per_atom": -0.459, "structure_is_from": "the Materials Project"}, {"formula": "CrAs2", "space_group": "Pnnm", "share_of_atoms": 0.333, "formation_energy_eV_per_atom": -0.276, "structure_is_by_analogy": true}, {"formula": "As", "share_of_atoms": 0.111}], "energy_above_that_mixture_meV_per_atom": 5}, "notes_on_the_results": {"notes": ["Through its 3 As, Cr shares corners with 6 Cr (Cr–As–Cr 117°). That count leaves out Te.", "The formation energy is relative to antiferromagnetic bcc Cr, black As (not its usual form) and trigonal Te.", "The relaxed crystal is itself among the listed phases, one from Alexandria.", "The band gap is indirect, from a point near k = (0.35, 0.34, 0) to Γ. Both edges of the gap belong to the majority spin. The least direct gap within one spin lies at a point near k = (0.26, 0.01, 0.01). Here k is in the reciprocal axes of the conventional cell.", "Without a U, the gap in r²SCAN of a compound with moments on an open d shell can be several times too narrow."]}, "run_times": {"relaxation_and_ground_state": ["The learned potential PET-OMat, first guess at the structure, which DFT may not use (12 atoms): 10 s on 4 vCPUs (AMD EPYC).", "r²SCAN single point, 6 runs (12 atoms): from 11 s (5×5×5 k-mesh, light settings) to 29 s (128 k-points, spin-polarised) on 4 vCPUs (AMD EPYC), summing to 2.0 min.", "r²SCAN single point, 10 runs (spin-polarised): from 16 s (24 atoms, 4×4×4 k-mesh, light settings) to 39 s (24 atoms, 64 k-points) on 16 vCPUs (AMD EPYC), summing to 4.2 min.", "r²SCAN relaxation, 5 runs (spin-polarised): from 16 s (12 atoms, 5×5×5 k-mesh, 5 steps) to 41 s (48 atoms, 25 k-points, 4 steps) on 16 vCPUs (AMD EPYC), summing to 2.1 min.", "r²SCAN single point with band energies, 2 runs (12 atoms, 128 k-points, spin-polarised): 12 s (bands at 29 k-points) and 15 s (bands at 37 k-points) on 16 vCPUs (AMD EPYC).", "r²SCAN single point with band energies, 2 runs (12 atoms, spin-polarised): 32 s (54 k-points, bands at 18 k-points) and 37 s (128 k-points, bands at 15 k-points) on 4 vCPUs (AMD EPYC).", "r²SCAN+SOC single point with band energies (12 atoms, 54 k-points, bands at 18 k-points): 1.9 min on 16 vCPUs (AMD EPYC).", "Together these used 2.5 vCPU-hours."]}}